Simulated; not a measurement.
{"formula": "Ca8AgSn2", "space_group": "C2/m", "property": "relaxed structure and formation energy", "method": {"name": "r²SCAN", "program": "dft", "known_error": "On alloys and other crystals with few anions or none in our tests, it missed measured formation enthalpies by 0.05 eV per atom and volumes by 1.5% on average. Its competing phases and elements may have used any of our builds. Put on one zero, their energies agreed within 0.13 meV per atom in nine of ten, but about one magnetic run in fifty ended in another state."}, "notes": ["A learned potential took the relaxation's first steps, and DFT finished it. No distortion of lower symmetry was looked for, except any that an order of spins or orbitals brings, so the crystal may be unstable against one.", "The values with spin–orbit coupling rest on a further run, with no atom moved. All the others leave it out.", "The hull is built from a list of measured and predicted phases of these elements, in the same method. Most of those were relaxed by a learned potential and then loosely by DFT, which in a few left the potential's cell as it was.", "In our tests the cohesive energies of 22 transition metals missed by 0.4 eV per atom on average, and a compound carries its elements' errors in proportion.", "The states at the Fermi level are averaged over about 0.1 eV.", "A label such as Ca1 counts that element's sites, in the structure's order.", "The formation energy is relative to fcc Ca, fcc Ag and grey Sn.", "Our list of phases has no other structure of this formula, so none was compared.", "r²SCAN puts grey tin, the reference for Sn, about 0.1 eV per atom too far below white tin, the metal (against the real difference in Mehl et al., arXiv:2010.07168). So a metal's formation energy can be about 0.1 eV too high for each Sn atom, as our fit to measured intermetallics also finds, with a wide scatter. That changes its energy above the hull only where elemental Sn is a competing phase."], "structure": {"cell": {"a": 19.207, "b": 5.295, "c": 7.413, "beta": 108.22}, "sites": [["Ca", "4i", 0.0959, 0, 0.4365], ["Ca", "4i", 0.1568, 0, 0.9493], ["Ca", "4i", 0.2955, 0, 0.707], ["Ca", "4i", 0.4738, 0, 0.2102], ["Ag", "2a", 0, 0, 0], ["Sn", "4i", 0.3141, 0, 0.2936]], "relaxed_in": "r²SCAN", "before_relaxation": {"source": "a calculated one from the Alexandria database", "space_group": "C2/m", "cell": {"a": 19.101, "b": 5.347, "c": 7.412, "beta": 108.29}, "sites": [["Ca", "4i", 0.0973, 0, 0.4373], ["Ca", "4i", 0.1572, 0, 0.9491], ["Ca", "4i", 0.2972, 0, 0.7104], ["Ca", "4i", 0.4747, 0, 0.213], ["Ag", "2a", 0, 0, 0], ["Sn", "4i", 0.3141, 0, 0.2936]]}}, "values": {"formation_energy_eV_per_atom": -0.432, "energy_above_hull_meV_per_atom": 51, "cohesive_energy_eV_per_atom": 2.8, "band_gap_eV": 0.0, "states_at_fermi_level_per_eV_per_atom": 0.49, "unenhanced_sommerfeld_coefficient_mJ_per_K2_per_mol_of_atoms": 1.16, "density_g_per_cm3": 3.09, "volume_Å3_per_atom": 32.55, "magnetic_order": "none", "formation_energy_with_spin_orbit_eV_per_atom": -0.432, "band_gap_with_spin_orbit_eV": 0.0, "states_at_fermi_level_with_spin_orbit_per_eV_per_atom": 0.49, "dimensions_of_bonding": 3, "is_polar": false, "nearest_neighbours_Å": {"Ca–Ag": 3.15, "Ca–Sn": 3.19}, "neighbours": {"Ca1": "1 Ag at 3.18 Å, 2 Sn at 3.44 Å and 10 Ca at 3.59 to 4.23 Å", "Ca2": "1 Ag at 3.15 Å, 3 Sn (1 at 3.29 and 2 at 3.35 Å) and 6 Ca at 3.58 to 3.65 Å", "Ca3": "3 Sn (1 at 3.19 and 2 at 3.38 Å) and 6 Ca (2 at 3.59, 1 at 3.65 and 3 at 3.73 Å)", "Ca4": "2 Ag at 3.19 Å, 1 Sn at 3.31 Å and 10 Ca (5 at 3.56 to 3.59 and 5 at 4.09 to 4.28 Å)", "Ag": "8 Ca (2 at 3.15, 2 at 3.18 and 4 at 3.19 Å) [cube]", "Sn": "9 Ca at 3.19 to 3.44 Å"}, "lowest_mixture_of_other_formulas": [{"formula": "Ca2Sn", "space_group": "Pnma", "share_of_atoms": 0.545, "formation_energy_eV_per_atom": -0.766, "structure_is_from": "the Materials Project"}, {"formula": "Ca3Ag", "space_group": "Pnma", "share_of_atoms": 0.364, "formation_energy_eV_per_atom": -0.178, "structure_is_by_analogy": true}, {"formula": "Ca", "share_of_atoms": 0.091}], "energy_above_that_mixture_meV_per_atom": 51}, "notes_on_the_results": {"notes": ["No lower state came from starting with parallel or opposed spins."]}, "run_times": {"relaxation_and_ground_state": ["The learned potential PET-MAD, first guess at the structure, which DFT may not use (11 atoms): 10 s on 4 vCPUs (AMD EPYC).", "r²SCAN single point, 2 runs (11 atoms): 13 s (120 k-points, light settings) and 30 s (36 k-points, spin-polarised) on 4 vCPUs (AMD EPYC).", "r²SCAN single point, 9 runs (11 atoms): from 13 s (240 k-points) to 35 s (120 k-points, spin-polarised, light settings) on 16 vCPUs (AMD EPYC), summing to 3.5 min.", "r²SCAN relaxation (11 atoms, 135 k-points, 5 steps): 17 s on 16 vCPUs (AMD EPYC).", "r²SCAN single point with band energies (11 atoms, 144 k-points, bands at 204 k-points): 30 s on 16 vCPUs (AMD EPYC).", "r²SCAN single point with density of states (11 atoms, 72 k-points, 576-point k-mesh for the density of states): 11 s on 16 vCPUs (AMD EPYC).", "r²SCAN+SOC single point with density of states (11 atoms, 72 k-points, 576-point k-mesh for the density of states): 36 s on 16 vCPUs (AMD EPYC).", "Together these used 85 vCPU-minutes."]}}